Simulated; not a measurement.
{"material": "amorphous SiO₂/largely crystalline HfO₂ with an oxide layer of 50% Al and 50% Ca", "family": "dipole layers between amorphous silica and largely crystalline hafnia", "design": {"dopant": "Ca", "codopant": "Al", "share": 50}, "added_cations_1e14_per_cm2": {"Al": 3.63, "Ca": 3.63}, "method": "Learned potentials made this structure. NEP89 quenched the two films, and PET-MAD relaxed them, and then, with every mass set to 25 u, melted the middle of the stack at 5000 K, held it at 3200 K for 4.5 ps, cooled it to 1400 K in 9 ps and then to 100 K, and relaxed it. r²SCAN at 500 eV (PAW, Γ point, dipole correction) then relaxed it for up to 12 steps, towards 0.12 eV/Å. Atoms tagged 0 stayed where the potentials put them, and those tagged 2 moved as one body. The undoped stacks' and crystalline oxides' values were calculated beforehand in the DFT code, with the same PAW files. A threshold shift is the vacuum step of a blank, which is the same stack with a layer of HfO₂, less this stack's.", "check_against_measurements": "This method missed its check: for six elements, differences between mean shifts were 0.32 V off, where 0.25 was allowed and predicting no change gives 0.44. That supports a large change's direction, and not its size. The other quantities are unchecked. Measured with Al alone, in other stacks: +40 mV for each 10¹⁴/cm² (Suarez-Segovia et al., IEEE Electron Device Letters), and +0.12 V for 0.56 nm of its oxide (Zheng et al., IEEE Transactions on Electron Devices, 2022). No measured shift was compared for Ca.", "limits": "There is no silicon channel, gate metal or fixed charge, and the layer was put at the interface by hand. The potentials have no explicit long-range electrostatics. PET-MAD's energies favour large dipoles more than r²SCAN's do, so it probably exaggerates differences between layers. The slab's free faces can set its gap. The melt's height is fixed by an assumed volume for each oxide, which the added thickness mostly repeats.", "note": "This is one small glass. Its step scatters from glass to glass by 0.6 to 1.2 V, depending on the layer, so only the mean of many is a prediction. A state's shares are as the DFT code divides it among the atoms, and another division would give other shares.", "zero_of_the_shifts": "The blank only adds HfO₂ to HfO₂, which should shift nothing, yet its vacuum step lies 0.26 ± 0.05 V from that of the stack with no layer, for an unknown cause. So the zero of these shifts is unsure by about that much, and those from the blank were mostly more negative than the measured ones.", "threshold_shift_of_all_cells_V": {"mean": -0.407, "standard_error": 0.08, "cells": 128, "mean_from_the_stack_with_no_layer": -0.143}, "r2SCAN": {"vacuum_step_hafnia_less_silica_eV": -1.103, "slab_gap_eV": 4.198, "highest_filled_state_shares": {"O": 0.94, "Si": 0.0, "Hf": 0.03, "Ca": 0.02, "Al": 0.01}, "lowest_empty_state_shares": {"O": 0.4, "Si": 0.0, "Hf": 0.59, "Ca": 0.0, "Al": 0.0}, "threshold_shift_V": -0.417, "largest_force_left_eV_per_angstrom": 0.283, "dopants": {"Al": {"effective_coordination_number": 4.17, "oxygen_bond_angstrom": 1.794, "share_of_its_oxygens_on_Si": 0.2, "share_of_its_oxygens_on_Hf": 0.73}, "Ca": {"effective_coordination_number": 4.98, "oxygen_bond_angstrom": 2.398, "share_of_its_oxygens_on_Si": 0.38, "share_of_its_oxygens_on_Hf": 0.56}}, "Si_O_Si_bridges": 45, "oxygens_on_one_Si": 6, "O_O_bonds": 0}, "structure_from_the_learned_potentials": {"cell_angstrom": [10.5, 10.5, 29.0], "elements": "O Si O Si O O O Si O O Si Si O O Si Si O Si O Si O O O O O O Si O O Si Si O Si O O O O O O O O O Si O Si Si Si Si O O O O O O O O Si Si O O O O Si Si O O Si O O O O Si O O Hf O Hf O O O O O O O Hf Hf O Hf O O O O O O O O O O O Hf O Hf O O O Hf Hf O Hf O Hf O O O O Hf O O O O O Hf Hf Hf O Hf O Hf O O O O O Hf Hf O Hf Hf Hf O Hf O Hf O O O Ca Ca Al Ca Al O O O Al O O O O Al Ca O", "tags": "100110101110011100010110001110011100100000011001011110001000101100111110121121111111111222122111222222212111222122212121222111112221211222211122111111111111111111", "positions_angstrom": [[6.801, 0.939, 13.8], [8.084, 5.656, 6.86], [2.458, 1.23, 8.057], [1.406, 2.005, 11.362], [4.194, 6.248, 10.178], [4.621, 7.228, 5.766], [2.165, 2.908, 10.204], [8.967, 0.831, 7.445], [3.543, 8.068, 12.489], [5.684, 8.272, 10.69], [4.785, 5.511, 11.472], [7.81, 8.662, 7.062], [7.625, 8.585, 8.695], [8.405, 6.324, 11.113], [2.475, 6.747, 12.386], [6.634, 9.288, 9.88], [8.011, 5.58, 8.489], [2.859, 3.557, 6.028], [8.404, 7.239, 6.534], [8.846, 6.048, 12.69], [5.014, 1.647, 7.503], [9.668, 7.399, 13.095], [10.316, 2.317, 11.609], [6.356, 9.006, 6.43], [0.539, 3.223, 8.225], [4.599, 8.04, 8.229], [6.18, 2.873, 11.372], [9.352, 4.171, 10.074], [5.779, 4.394, 11.016], [5.016, 5.669, 6.18], [3.93, 6.607, 8.655], [7.212, 10.208, 11.164], [1.232, 7.385, 9.493], [3.369, 5.299, 12.278], [9.648, 1.973, 6.496], [4.716, 5.544, 7.757], [1.312, 0.523, 10.702], [10.43, 6.488, 9.213], [6.643, 5.344, 6.096], [5.637, 10.237, 9.019], [2.336, 6.854, 8.413], [2.965, 3.714, 7.639], [6.07, 1.26, 8.65], [7.757, 2.955, 11.864], [5.183, 8.04, 12.21], [10.417, 3.417, 6.706], [4.815, 8.59, 6.7], [9.88, 9.036, 12.75], [9.85, 0.458, 8.739], [9.809, 9.42, 11.151], [8.513, 9.645, 13.396], [2.13, 2.047, 12.773], [1.645, 7.07, 11.038], [3.967, 4.629, 5.433], [7.546, 1.38, 8.003], [0.984, 8.976, 9.304], [7.094, 10.193, 12.845], [3.644, 0.997, 6.914], [3.87, 9.921, 6.484], [9.304, 4.615, 6.476], [5.128, 2.339, 12.439], [1.226, 3.705, 5.724], [9.061, 5.722, 9.707], [9.254, 3.499, 11.524], [8.76, 9.914, 6.657], [3.258, 1.998, 5.668], [0.145, 10.167, 9.953], [5.832, 9.162, 13.148], [6.036, 2.156, 9.953], [9.75, 4.658, 12.59], [0.668, 9.548, 13.523], [2.073, 2.758, 8.591], [5.9, 3.558, 14.876], [3.287, 9.108, 21.746], [8.506, 3.796, 18.118], [8.589, 7.748, 19.931], [1.534, 7.994, 22.031], [1.428, 7.724, 19.872], [10.145, 10.394, 17.669], [1.5, 10.456, 19.638], [8.532, 0.018, 19.746], [8.595, 3.506, 15.954], [4.96, 2.482, 19.873], [8.608, 5.223, 19.629], [3.149, 1.221, 19.364], [3.38, 6.448, 19.49], [1.996, 5.407, 16.123], [10.285, 0.081, 23.134], [8.534, 4.179, 23.56], [5.032, 4.178, 23.567], [1.861, 8.158, 16.254], [8.536, 1.373, 23.509], [1.537, 9.433, 23.558], [7.035, 7.706, 17.933], [7.888, 5.651, 13.943], [10.152, 5.151, 17.618], [10.284, 9.108, 21.745], [8.533, 9.43, 23.56], [5.034, 6.621, 23.51], [3.286, 5.328, 23.136], [10.282, 1.331, 21.549], [3.287, 0.078, 23.137], [1.532, 6.622, 23.503], [8.551, 2.523, 19.827], [1.53, 1.374, 23.506], [10.314, 1.223, 19.433], [10.339, 6.384, 19.366], [10.29, 2.61, 17.893], [6.785, 0.079, 23.136], [3.287, 3.859, 21.745], [8.533, 2.743, 22.034], [4.845, 0.016, 19.167], [6.781, 3.86, 21.746], [3.286, 1.332, 21.554], [5.035, 9.429, 23.563], [1.397, 4.098, 17.529], [6.779, 6.582, 21.554], [4.692, 7.98, 16.241], [6.782, 9.11, 21.744], [1.539, 2.489, 19.861], [10.284, 6.581, 21.55], [8.533, 7.994, 22.034], [6.783, 5.328, 23.138], [1.434, 9.084, 18.055], [3.415, 2.778, 17.728], [8.562, 9.096, 18.365], [5.106, 5.164, 19.845], [5.304, 8.804, 17.928], [1.537, 4.18, 23.56], [3.286, 6.582, 21.552], [5.038, 1.372, 23.512], [5.199, 7.73, 19.81], [8.536, 6.62, 23.504], [5.135, 3.917, 18.294], [6.871, 6.346, 19.446], [10.286, 3.857, 21.745], [5.034, 7.992, 22.035], [1.536, 2.743, 22.032], [10.286, 5.328, 23.133], [10.201, 7.833, 17.885], [6.684, 1.09, 19.362], [6.917, 10.202, 17.769], [5.034, 2.741, 22.037], [6.783, 1.334, 21.552], [1.683, 5.258, 19.208], [1.653, 6.388, 13.67], [0.334, 6.892, 15.412], [2.281, 4.082, 14.08], [3.24, 7.016, 16.593], [2.703, 10.401, 13.477], [7.429, 4.298, 14.963], [2.623, 0.315, 17.406], [3.265, 8.061, 18.274], [3.949, 5.615, 17.664], [5.457, 2.03, 14.149], [6.72, 2.536, 17.984], [4.004, 1.382, 14.963], [6.805, 5.02, 17.806], [5.601, 6.507, 12.469], [2.979, 1.673, 16.346], [9.964, 1.617, 15.931], [1.556, 2.628, 15.84]]}, "structure_after_r2SCAN": {"cell_angstrom": [10.5, 10.5, 29.0], "elements": "O Si O Si O O O Si O O Si Si O O Si Si O Si O Si O O O O O O Si O O Si Si O Si O O O O O O O O O Si O Si Si Si Si O O O O O O O O Si Si O O O O Si Si O O Si O O O O Si O O Hf O Hf O O O O O O O Hf Hf O Hf O O O O O O O O O O O Hf O Hf O O O Hf Hf O Hf O Hf O O O O Hf O O O O O Hf Hf Hf O Hf O Hf O O O O O Hf Hf O Hf Hf Hf O Hf O Hf O O O Ca Ca Al Ca Al O O O Al O O O O Al Ca O", "tags": "100110101110011100010110001110011100100000011001011110001000101100111110121121111111111222122111222222212111222122212121222111112221211222211122111111111111111111", "positions_angstrom": [[6.99, 1.074, 13.528], [8.084, 5.656, 6.86], [2.458, 1.23, 8.057], [1.573, 1.926, 11.374], [4.289, 6.305, 10.155], [4.621, 7.228, 5.766], [2.227, 2.906, 10.198], [8.967, 0.831, 7.445], [3.598, 7.95, 12.481], [5.708, 8.288, 10.678], [5.045, 5.543, 11.352], [7.81, 8.662, 7.062], [7.625, 8.585, 8.695], [8.444, 6.389, 11.093], [2.616, 6.588, 12.21], [6.644, 9.285, 9.851], [8.011, 5.58, 8.489], [2.859, 3.557, 6.028], [8.404, 7.239, 6.534], [8.89, 6.138, 12.673], [5.014, 1.647, 7.503], [9.823, 7.441, 13.061], [10.578, 2.477, 11.825], [6.356, 9.006, 6.43], [0.539, 3.223, 8.225], [4.599, 8.04, 8.229], [6.388, 3.053, 11.248], [9.491, 4.214, 10.078], [6.134, 4.578, 10.727], [5.016, 5.669, 6.18], [3.93, 6.607, 8.655], [7.282, 10.217, 11.065], [1.228, 7.389, 9.462], [3.63, 5.222, 12.122], [9.648, 1.973, 6.496], [4.716, 5.544, 7.757], [1.264, 0.566, 10.59], [10.43, 6.488, 9.213], [6.643, 5.344, 6.096], [5.637, 10.237, 9.019], [2.336, 6.854, 8.413], [2.965, 3.714, 7.639], [6.07, 1.26, 8.65], [7.95, 2.944, 11.721], [5.235, 8.055, 12.205], [10.417, 3.417, 6.706], [4.815, 8.59, 6.7], [9.867, 9.089, 12.776], [9.85, 0.458, 8.739], [9.835, 9.434, 11.17], [8.405, 9.501, 13.34], [2.436, 1.751, 12.677], [1.747, 7.048, 10.95], [3.967, 4.629, 5.433], [7.546, 1.38, 8.003], [0.984, 8.976, 9.304], [7.113, 10.223, 12.719], [3.644, 0.997, 6.914], [3.87, 9.921, 6.484], [9.304, 4.615, 6.476], [5.35, 2.892, 12.457], [1.226, 3.705, 5.724], [9.074, 5.732, 9.707], [9.436, 3.568, 11.544], [8.76, 9.914, 6.657], [3.258, 1.998, 5.668], [0.129, 10.16, 9.937], [5.778, 9.306, 13.04], [6.027, 2.148, 9.972], [9.793, 4.768, 12.59], [0.494, 9.846, 13.616], [2.073, 2.758, 8.591], [5.96, 3.559, 15.098], [3.66, 9.036, 20.988], [8.928, 3.628, 17.459], [8.935, 7.66, 19.166], [1.907, 7.922, 21.273], [1.702, 7.705, 19.131], [10.511, 10.229, 16.99], [1.871, 10.378, 18.95], [8.864, -0.11, 19.0], [8.858, 3.412, 15.345], [5.334, 2.352, 19.116], [8.923, 5.119, 18.925], [3.542, 1.103, 18.679], [3.866, 6.265, 18.737], [2.4, 5.264, 15.731], [10.658, 0.009, 22.376], [8.907, 4.107, 22.802], [5.406, 4.106, 22.809], [2.191, 8.096, 15.493], [8.909, 1.301, 22.751], [1.91, 9.361, 22.8], [7.359, 7.603, 17.148], [7.909, 5.788, 13.907], [10.543, 4.982, 17.023], [10.657, 9.037, 20.987], [8.906, 9.359, 22.802], [5.407, 6.549, 22.752], [3.659, 5.256, 22.378], [10.655, 1.259, 20.791], [3.66, 0.006, 22.379], [1.904, 6.55, 22.745], [8.952, 2.393, 19.146], [1.904, 1.302, 22.748], [10.646, 1.048, 18.701], [10.698, 6.299, 18.681], [10.583, 2.408, 17.169], [7.158, 0.007, 22.378], [3.66, 3.787, 20.987], [8.906, 2.671, 21.276], [5.174, -0.12, 18.423], [7.154, 3.788, 20.988], [3.659, 1.26, 20.796], [5.408, 9.358, 22.805], [1.73, 3.836, 17.081], [7.152, 6.51, 20.796], [4.935, 7.963, 15.453], [7.155, 9.038, 20.986], [1.889, 2.462, 19.018], [10.657, 6.509, 20.792], [8.906, 7.922, 21.276], [7.156, 5.256, 22.38], [1.766, 8.954, 17.368], [3.763, 2.689, 17.103], [8.89, 8.993, 17.589], [5.591, 4.999, 19.0], [5.628, 8.697, 17.148], [1.91, 4.108, 22.802], [3.659, 6.51, 20.794], [5.411, 1.3, 22.754], [5.572, 7.625, 19.06], [8.909, 6.548, 22.746], [5.552, 3.777, 17.354], [7.246, 6.256, 18.679], [10.659, 3.785, 20.987], [5.408, 7.92, 21.277], [1.909, 2.671, 21.274], [10.658, 5.256, 22.375], [10.528, 7.671, 17.136], [7.013, 0.964, 18.65], [7.239, 10.106, 17.032], [5.407, 2.67, 21.279], [7.156, 1.262, 20.794], [2.099, 5.208, 18.584], [1.719, 6.074, 13.375], [0.525, 6.556, 15.14], [2.638, 3.918, 13.72], [3.55, 6.885, 15.892], [2.806, 9.864, 13.833], [7.496, 4.506, 15.067], [2.933, 0.162, 16.708], [3.594, 7.886, 17.551], [4.523, 5.599, 16.889], [5.705, 2.149, 14.008], [7.146, 2.438, 17.33], [4.364, 1.201, 14.583], [7.307, 4.965, 16.863], [5.755, 6.542, 12.428], [3.254, 1.597, 15.793], [10.236, 1.496, 15.051], [1.845, 2.526, 15.34]]}, "run_times": ["melt and quench of 2 cells with the learned potential PET-MAD, 64 runs (162 atoms): 1,917 to 4,628 s each on 4 vCPUs (AMD EPYC, Intel Xeon).", "r²SCAN relaxation, 128 runs (162 atoms): 103 to 1,247 s each on 16 vCPUs (AMD EPYC, Intel Xeon).", "HSE06 single point, 4 runs (162 atoms): 404 to 486 s each on 16 vCPUs (AMD EPYC)."]}